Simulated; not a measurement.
{"formula": "ScCl3", "space_group": "R-3", "property": "relaxed structure and ground state", "method": {"name": "r²SCANh", "program": "dft", "in_general": "The crystal is relaxed with density functional theory in a plane-wave PAW code, using r²SCANh, a hybrid of r²SCAN with a tenth of exact exchange, with spin. DFT starts from a learned potential's guess (PET-MAD or PET-OMat) where that lies near the starting structure, and from the starting structure too where the guess goes far. A few collinear magnetic orders are tried wherever a moment survives, and the relaxation keeps the starting symmetry unless such an order lowers it. All this is at 0 K, for perfectly ordered crystals, without zero-point energy, spin–orbit coupling, a Hubbard U or long-range dispersion forces. Here r²SCAN relaxes each crystal first and searches its magnetic orders. r²SCANh then relaxes it again on a coarser k-mesh, and its energy is corrected to the usual mesh by the change that r²SCAN shows between the two. That leaves an error of about 2 meV per atom in an insulator, and up to 20 in a metal. Where both functionals give a crystal no moments and a gap of over 0.15 eV, and r²SCAN shows that the coarser mesh displaces its structure, that is corrected in the same way."}, "values": {"volume_Å3_per_atom": 27.23, "density_g_per_cm3": 2.31, "formation_energy_eV_per_atom": -2.476, "band_gap_eV": 5.11, "least_direct_gap_eV": 5.21, "magnetic_order": "none"}, "structure": {"cell": {"a": 6.412, "c": 18.357}, "sites": [["Sc", "6c", 0, 0, 0.1666], ["Cl", "18f", -0.0001, 0.3619, 0.577]], "relaxed_in": "r²SCANh", "starting_structure": "a measured one from the Crystallography Open Database", "before_relaxation": {"space_group": "R-3", "cell": {"a": 6.378, "c": 17.79}, "sites": [["Sc", "6c", 0, 0, 0.1667], ["Cl", "18f", 0.001, 0.3457, 0.5791]]}}, "measured": ["Measured at 293 K: a = 6.378 Å and c = 17.790 Å (Acta Chemica Scandinavica, 1994; COD 1558410). The relaxed volume is 4.3% larger. In the measured cell, the relaxed fractional coordinates put every atom within 0.12 Å of its measured place."], "notes_on_the_results": {"notes": ["Relaxed ScCl₃: space group R-3, 8 atoms in the primitive cell, 27.23 Å³ per atom, 2.31 g/cm³", "Neighbours: Sc has 6 Cl at 2.49 Å [ScCl₆ octahedron, angles 84 to 94°]. Cl has 2 Sc at 2.49 Å (96° apart). The shortest Sc–Sc distance is 3.70 Å.", "The strongest bonds, judged by their lengths, form layers, and the shortest contact between those is Cl–Cl at 3.88 Å.", "Formation energy: −2.476 eV per atom, from hcp Sc (space group P6_3/mmc, ferromagnetic in the lowest state that our search found in r²SCANh, unlike the real metal; the moments lower it by about 75 meV per atom) and Cl₂ molecules.", "Magnetism: no moments.", "r²SCAN had relaxed the crystal to 27.24 Å³ per atom.", "Band gap (r²SCANh): 5.11 eV, indirect, from a point near k = (0.23, −0.1, 0.03) to a point near k = (0.57, −0.29, 0.2). The least direct gap is 5.21 eV, at the zone-boundary point k = (0.5, 0, 0.5). On this structure r²SCAN's gap is 4.26 eV, and its least direct gap is 4.36 eV. Here k is in the reciprocal axes of the conventional cell."]}, "run_times": {"this_calculation": ["r²SCAN single point, 3 runs (8 atoms): from 4 s (16 k-points) to 9 s (50 k-points, spin-polarised) on 4 vCPUs (AMD EPYC), summing to 20 s.", "r²SCAN relaxation (8 atoms, 50 k-points, 6 steps): 14 s on 4 vCPUs (AMD EPYC).", "r²SCAN relaxation (8 atoms, 200 k-points, 2 steps): 3 s on 16 vCPUs (AMD EPYC).", "r²SCANh relaxation (8 atoms, 16 k-points, 4 steps): 13 s on 16 vCPUs (Intel Xeon).", "r²SCAN single point with band energies, 3 runs (8 atoms, 50 k-points): from 6 s (bands at 15 k-points) to 7 s (bands at 54 k-points) on 4 vCPUs (AMD EPYC), summing to 20 s.", "r²SCANh single point with band energies (8 atoms, 25 k-points, bands at 4 k-points): 35 s on 16 vCPUs (Intel Xeon).", "Together these used 17 vCPU-minutes."]}}